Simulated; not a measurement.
{"formula": "LaEuCuS3", "space_group": "Pnma", "property": "effective masses", "method": {"name": "r²SCAN without spin–orbit coupling or phonons, as the bare bands' conductivity masses, averaged over each edge's carriers at 300 K", "program": "The DFT code and BoltzTraP2 26.3.1", "known_error": "Our tests don't cover masses that fail their checks, or that are from a gap under 0.1 eV."}, "notes": ["Carrier masses, by BoltzTraP2 on the DFT code's bands in r²SCAN without spin–orbit coupling, whose gap is 0.08 eV. They are averaged over the carriers in all of a band edge's valleys at 300 K, with one relaxation time. Below, k is in the reciprocal axes of the conventional cell. The figures in these notes are only a guide, and aren't given as values.", "Values are capped at 50 mₑ. A heavier mass is only rough, and the interpolation's noise can make it far too light.", "r²SCAN puts europium's filled 4f states too high, so the holes here may be theirs where a real crystal's aren't.", "The remaining notes are on the crystal's structure and ground state.", "r²SCAN can make the volume of a compound of divalent Eu 5% too small.", "r²SCAN puts europium's filled 4f states too high, so the real gap may be much wider than r²SCAN's.", "r²SCAN can choose the wrong magnetic order, or give one to a crystal that really has none."], "caution": "Some of these results are doubtful; see the notes after them.", "structure": {"cell": {"a": 11.171, "b": 4.062, "c": 11.542}, "sites": [["La", "4c", 0.0117, 0.25, 0.1829], ["Eu", "4c", 0.1804, 0.25, 0.5091], ["Cu", "4c", 0.2553, 0.25, 0.7873], ["S", "4c", 0.1205, 0.25, 0.9428], ["S", "4c", 0.2784, 0.25, 0.1939], ["S", "4c", 0.4469, 0.25, 0.8636]], "relaxed_in": "r²SCAN", "starting_structure": "a calculated one from the Open Quantum Materials Database"}, "values": {"electron_mass_mₑ": null, "hole_mass_mₑ": null}, "ground_state": {"method": "r²SCAN", "program": "dft", "energy_above_hull_meV_per_atom": 0, "magnetic_order": "ferromagnetic", "kind_of_order_is_decided_in_this_method": false}, "notes_on_the_results": {"notes": ["Electrons, whose edge lies at a point near k = (0, 0, 0.33): 0.69 mₑ along b, 1.37 along a and 1.37 along c, with a harmonic mean of 1.03. Their density-of-states mass, that of one band with both spins which would hold as many carriers as all their valleys do, is 1.23 mₑ. At the edge's own wavevector, the next band of its spin lies 0.24 eV higher. Among the states within 0.1 eV of the edge, that vertical distance falls to zero. The other spin's edge lies about 0.03 eV higher.", "Holes, whose edge lies at a point near k = (0.04, 0.07, 0.29): 40.8 mₑ along b, 66 along c and 76 along a, with a harmonic mean of 57. Their density-of-states mass, that of one band with both spins which would hold as many carriers as all their valleys do, is 22.4 mₑ. At the edge's own wavevector, the next band of its spin lies 0.03 eV lower. Among the states within 0.1 eV of the edge, that vertical distance falls to zero. The other spin's edge lies about 1.19 eV lower.", "With a gap under 0.1 eV the masses are unsure, since a slight error in the levels could close it, or change a light mass greatly.", "A check of the slopes at some points suggests that the interpolation makes the holes about 12% too heavy.", "The remaining notes are on the crystal's structure and ground state.", "Learned potentials relaxed some other structures of this formula and put them higher, and DFT didn't calculate them, so one may still be lower.", "The magnetic order is undecided, since the lowest states are too close to rank with confidence."]}, "run_times": {"this_property": ["r²SCAN single point with band energies, 7 runs (24 atoms, 84 k-points, spin-polarised): from 41 s (bands at 2 k-points) to 6.5 min (bands at 320 k-points) on 16 vCPUs (Intel Xeon), summing to 17 min.", "BoltzTraP2, band interpolation and Boltzmann transport (24 atoms, 36 bands, 523 irreducible k-points): 18 s on 4 vCPUs (AMD EPYC).", "Together these used 4.5 vCPU-hours."]}}